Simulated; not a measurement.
{"formula": "K2NaCo(CN)6", "space_group": "P2_1/c", "property": "electric field gradients and quadrupole couplings", "method": {"name": "r²SCAN", "program": "dft", "known_error": "In our tests on 74 crystals, 83 quadrupole couplings of various elements lay typically 10% from the measured ones, and within 25% four times in five, though small ones can be far off."}, "notes": ["The gradients are for atoms at rest. Vzz is the tensor's principal value of largest size. A coupling is the size of eQVzz/h, for the isotope's tabulated quadrupole moment Q (Stone, IAEA, INDC(NDS)-0833, 2021). A site's number counts its element's sites in the structure's order.", "The remaining notes are on the crystal's structure and ground state.", "The gap in r²SCAN is typically 20 to 30% too narrow, by our tests.", "r²SCAN puts the magnetic metals Cr, Fe and Co too low in energy beside many of their compounds, so this crystal's energy above the hull may be too high."], "caution": "Some of these results are doubtful; see the notes after them.", "values": {"sites": {"K": {"Vzz_1e21_V_per_m2": -1.1, "asymmetry": 0.88, "isotope": "39K", "quadrupole_coupling_size_MHz": 1.6, "highest_NQR_line_MHz": 0.896}, "Na": {"Vzz_1e21_V_per_m2": -0.169, "asymmetry": 0.29, "Vzz_axis": "at 13° to its shortest bond (to N)", "isotope": "23Na", "quadrupole_coupling_size_MHz": 0.426, "highest_NQR_line_MHz": 0.216}, "Co": {"Vzz_1e21_V_per_m2": -0.27, "asymmetry": 0.32, "isotope": "59Co", "quadrupole_coupling_size_MHz": 2.7, "highest_NQR_line_MHz": 0.572}, "C1": {"Vzz_1e21_V_per_m2": -5.52, "asymmetry": 0.02}, "C2": {"Vzz_1e21_V_per_m2": -5.58, "asymmetry": 0.03}, "C3": {"Vzz_1e21_V_per_m2": -5.56, "asymmetry": 0.04}, "N1": {"Vzz_1e21_V_per_m2": -7.47, "asymmetry": 0.07, "isotope": "14N", "quadrupole_coupling_size_MHz": 3.69, "highest_NQR_line_MHz": 2.83}, "N2": {"Vzz_1e21_V_per_m2": -7.11, "asymmetry": 0.1, "isotope": "14N", "quadrupole_coupling_size_MHz": 3.51, "highest_NQR_line_MHz": 2.73}, "N3": {"Vzz_1e21_V_per_m2": -7.33, "asymmetry": 0.05, "isotope": "14N", "quadrupole_coupling_size_MHz": 3.62, "highest_NQR_line_MHz": 2.77}}}, "structure": {"cell": {"a": 6.997, "b": 7.516, "c": 12.257, "beta": 123.5}, "sites": [["K", "4e", 0.2159, 0.0819, 0.7454], ["Na", "2a", 0, 0, 0], ["Co", "2d", 0.5, 0, 0.5], ["C", "4e", 0.2429, 0.1314, 0.4616], ["C", "4e", 0.324, 0.7084, 0.9511], ["C", "4e", 0.4161, 0.0282, 0.3273], ["N", "4e", 0.0803, 0.2115, 0.4351], ["N", "4e", 0.2094, 0.6653, 0.4193], ["N", "4e", 0.3616, 0.0488, 0.2198]], "relaxed_in": "r²SCAN", "starting_structure": "a measured one from the Crystallography Open Database"}, "ground_state": {"method": "r²SCAN", "program": "dft", "energy_above_hull_meV_per_atom": 61, "magnetic_order": "none"}, "notes_on_the_results": {"notes": ["Where the asymmetry is near 1, Vzz's sign and axis say little."]}, "run_times": {"this_property": ["r²SCAN single point with electric field gradients (32 atoms, 72 k-points): 12 s on 16 vCPUs (AMD EPYC)."]}}